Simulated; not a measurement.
{"formula": "YCo3P2", "space_group": "Pmmn", "property": "relaxed structure and formation energy", "method": {"name": "r²SCAN", "program": "dft", "known_error": "On magnetic metals in our tests, it missed measured formation enthalpies by 0.08 eV per atom and volumes by 2% on average. Its competing phases and elements may have used one too. Put on one zero, their energies agreed within 0.13 meV per atom in nine of ten, but about one magnetic run in fifty ended in another state."}, "notes": ["A learned potential took the relaxation's first steps, and DFT finished it. No distortion of lower symmetry was looked for, except any that an order of spins or orbitals brings, so the crystal may be unstable against one.", "The hull is built from a list of measured and predicted phases of these elements, in the same method. Most of those were relaxed by a learned potential and then loosely by DFT, which in a few left the potential's cell as it was.", "In our tests the cohesive energies of 22 transition metals missed by 0.4 eV per atom on average, and a compound carries its elements' errors in proportion.", "The states at the Fermi level are averaged over about 0.1 eV.", "A label such as Y1 counts that element's sites, in the structure's order.", "The formation energy is relative to hcp Y (ferromagnetic in r²SCAN, unlike the real metal; the moments lower that metal by about 40 meV per Y atom), ferromagnetic fcc Co (lower in r²SCAN than its usual form) and black P (measured enthalpies usually start from red P or else from white P, which lies higher).", "Our list of phases has no other structure of this formula, so none was compared.", "r²SCAN puts the magnetic metals Cr, Fe and Co too low in energy beside many of their compounds, so one that has been made can seem unstable, most of all where that element is among its competing phases. In our tests, the formation energies of CoSb, Co₂P, Zr₂Co, HfCo₂, FeGe, FeSi and Cr₃Si lay about 0.1 to 0.2 eV per atom above measured ones, but those of Pt's alloys with Cr or Fe (CrPt₃, FePt, FePt₃ and Fe₃Pt) lay about as far below.", "r²SCAN can give a metal moments that are too large, or that the real one lacks, and can choose the wrong order."], "structure": {"origin_choice": 2, "cell": {"a": 3.689, "b": 10.424, "c": 12.118}, "sites": [["Y", "2a", 0.25, 0.25, 0.0211], ["Y", "4e", 0.25, 0.0672, 0.294], ["Co", "2a", 0.25, 0.25, 0.4868], ["Co", "2b", 0.25, 0.75, 0.3454], ["Co", "2b", 0.25, 0.75, 0.7968], ["Co", "4e", 0.25, 0.1305, 0.7895], ["Co", "4e", 0.25, 0.5467, 0.0694], ["Co", "4e", 0.25, 0.5834, 0.505], ["P", "2b", 0.25, 0.75, 0.1576], ["P", "2b", 0.25, 0.75, 0.618], ["P", "4e", 0.25, 0.0965, 0.6059], ["P", "4e", 0.25, 0.56, 0.8848]], "relaxed_in": "r²SCAN", "before_relaxation": {"source": "a calculated one from the Materials Project", "space_group": "Pmmn", "origin_choice": 2, "cell": {"a": 3.689, "b": 10.425, "c": 12.117}, "sites": [["Y", "2a", 0.25, 0.25, 0.0213], ["Y", "4e", 0.25, 0.0674, 0.294], ["Co", "2a", 0.25, 0.25, 0.487], ["Co", "2b", 0.25, 0.75, 0.3451], ["Co", "2b", 0.25, 0.75, 0.7966], ["Co", "4e", 0.25, 0.1304, 0.7898], ["Co", "4e", 0.25, 0.5467, 0.0693], ["Co", "4e", 0.25, 0.5832, 0.5049], ["P", "2b", 0.25, 0.75, 0.1574], ["P", "2b", 0.25, 0.75, 0.6176], ["P", "4e", 0.25, 0.0965, 0.6061], ["P", "4e", 0.25, 0.5601, 0.8848]]}}, "values": {"formation_energy_eV_per_atom": -0.883, "energy_above_hull_meV_per_atom": 8, "cohesive_energy_eV_per_atom": 5.06, "band_gap_eV": 0.0, "states_at_fermi_level_per_eV_per_atom": 0.45, "unenhanced_sommerfeld_coefficient_mJ_per_K2_per_mol_of_atoms": 1.06, "density_g_per_cm3": 7.0, "volume_Å3_per_atom": 12.95, "magnetic_order": "ferrimagnetic", "kind_of_order_is_decided_in_this_method": true, "net_moment_μB_per_formula_unit": 1.14, "dimensions_of_bonding": 3, "is_polar": false, "nearest_neighbours_Å": {"Co–P": 2.15, "Y–P": 2.79}, "neighbours": {"Y1": "6 P (2 at 2.84 and 4 at 2.94 Å), 10 Co at 2.88 to 3.15 Å and 2 Y at 3.69 Å [YP₆ trigonal prism; 2 more P at 3.63 Å]", "Y2": "6 P (2 at 2.79, 2 at 2.85 and 2 at 2.86 Å), 10 Co at 2.87 to 3.36 Å and 2 Y at 3.69 Å [YP₆ trigonal prism; 2 more P at 3.70 to 3.79 Å]", "Co1": "4 P (2 at 2.15 and 2 at 2.24 Å), 6 Co (4 at 2.54 and 2 at 2.75 Å) and 2 Y at 3.02 Å [CoP₄ tetrahedron, angles 96 to 112°]", "Co2": "5 P (1 at 2.28 and 4 at 2.51 Å) and 8 Co (2 at 2.60, 2 at 2.75 and 4 at 2.76 Å)", "Co3": "3 P (1 at 2.17 and 2 at 2.25 Å) and 6 Y (4 at 2.87 and 2 at 2.88 Å) [CoP₃ trigonal plane]", "Co4": "4 P (1 at 2.25, 1 at 2.30 and 2 at 2.32 Å), 5 Co (1 at 2.49, 2 at 2.66 and 2 at 2.76 Å) and 3 Y (2 at 2.94 and 1 at 3.07 Å) [CoP₄ tetrahedron]", "Co5": "4 P (2 at 2.22, 1 at 2.24 and 1 at 2.37 Å), 4 Co (2 at 2.66 and 2 at 2.68 Å) and 4 Y (1 at 2.97, 2 at 3.02 and 1 at 3.15 Å) [CoP₄ tetrahedron, angles 106 to 113°]", "Co6": "4 P (1 at 2.21, 1 at 2.24 and 2 at 2.29 Å), 5 Co (4 at 2.54 and 1 at 2.60 Å) and 3 Y (1 at 3.00 and 2 at 3.06 Å) [CoP₄ tetrahedron]", "P1 and P3": "7 Co at 2.15 to 2.51 Å and 2 Y at 2.79 to 2.84 Å", "P2": "5 Co (1 at 2.17, 2 at 2.21 and 2 at 2.24 Å) and 4 Y at 2.86 Å", "P4": "5 Co at 2.22 to 2.30 Å and 4 Y (2 at 2.85 and 2 at 2.94 Å)"}, "lowest_mixture_of_other_formulas": [{"formula": "YCo5P3", "space_group": "Pnma", "share_of_atoms": 0.75, "formation_energy_eV_per_atom": -0.772, "structure_is_from": "the Materials Project"}, {"formula": "YP", "space_group": "Fm-3m", "share_of_atoms": 0.167, "formation_energy_eV_per_atom": -1.872, "structure_is_from": "the Materials Project"}, {"formula": "Co", "share_of_atoms": 0.083}], "energy_above_that_mixture_meV_per_atom": 8}, "notes_on_the_results": {"notes": ["Through its 6 P, each Y shares faces with 2 Y, edges with 2 Y and 10 Co, and corners with 4 Y (Y–P–Y 133 to 136°) and 14 Co. Through its 3 to 5 P, each Co shares edges with 2 to 6 Y and 0 to 10 Co, and corners with 0 to 8 Y and 8 to 12 Co (Co–P–Co 103 to 148°).", "The relaxed crystal is itself among the listed phases, one from the Materials Project, and the Materials Project or the COD lists a sample in its space group."]}, "run_times": {"relaxation_and_ground_state": ["The learned potential PET-OMat, first guess at the structure, which DFT may not use (36 atoms): 10 s on 4 vCPUs (Intel Xeon).", "r²SCAN single point, 8 runs (spin-polarised): from 20 s (36 atoms, 20 k-points) to 3.0 min (72 atoms, 54 k-points, light settings) on 16 vCPUs, summing to 13 min.", "r²SCAN single point, 2 runs (36 atoms, 96 k-points, light settings): 42 s and 15 min (spin-polarised) on 4 vCPUs.", "r²SCAN single point, 3 runs (spin-polarised): from 5 s (36 atoms, 216 k-points) to 5 s (72 atoms, 48 k-points, light settings) on one H100 GPU, summing to 15 s.", "r²SCAN relaxation, 3 runs (spin-polarised): from 2.4 min (36 atoms, 90 k-points, 6 steps) to 4.2 min (72 atoms, 54 k-points, 6 steps) on 16 vCPUs (AMD EPYC), summing to 11 min.", "r²SCAN single point, with its SCF unconverged, 4 runs (spin-polarised, light settings): from 7.3 min (36 atoms, 96 k-points) to 12 min (72 atoms, 54 k-points) on 16 vCPUs (AMD EPYC), summing to 36 min.", "r²SCAN single point, with its SCF unconverged, 4 runs (36 atoms, 96 k-points, spin-polarised, light settings): 29 to 58 min each on 4 vCPUs, summing to 3.0 h.", "r²SCAN single point, 7 runs (spin-polarised, light settings): from 4.8 min (36 atoms, 96 k-points) to 58 min (72 atoms, 54 k-points) on 32 vCPUs, summing to 1.7 h.", "r²SCAN single point, 4 runs (spin-polarised, light settings): from 42 s to 5.5 min (both of those: 72 atoms, 48 k-points) on one H100 GPU, summing to 9.4 min.", "r²SCAN single point, 4 runs (spin-polarised, light settings): from 4.2 min to 6.5 min (both of those: 36 atoms, 96 k-points) on 16 vCPUs, summing to 23 min.", "r²SCAN single point (36 atoms, 96 k-points, spin-polarised, light settings): 24 min on 4 vCPUs (Intel Xeon 6975P-C).", "r²SCAN single point with band energies (36 atoms, 224 k-points, bands at 117 k-points, spin-polarised): 7 s on one H100 GPU.", "Together these used 90 vCPU-hours and 9.7 min of an H100."]}}